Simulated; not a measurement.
{"formula": "Mg4ZnSn3", "space_group": "P4/mmm", "property": "electric field gradients and quadrupole couplings", "method": {"name": "r²SCAN", "program": "dft", "known_error": "In our tests on 74 crystals, 83 quadrupole couplings of various elements lay typically 10% from the measured ones, and within 25% four times in five, though small ones can be far off."}, "notes": ["The gradients are for atoms at rest. Vzz is the tensor's principal value of largest size. A coupling is the size of eQVzz/h, for the isotope's tabulated quadrupole moment Q (Stone, IAEA, INDC(NDS)-0833, 2021). A site's number counts its element's sites in the structure's order.", "Spin–orbit coupling is left out, which can move the gradients at and beside Sn. In our tests it moved some heavy elements' by next to nothing, and Bi's in Bi₂Se₃ by over half.", "The remaining notes are on the crystal's structure and ground state.", "r²SCAN puts grey tin, the reference for Sn, about 0.1 eV per atom too far below white tin, the metal (against the real difference in Mehl et al., arXiv:2010.07168). So a metal's formation energy can be about 0.1 eV too high for each Sn atom, as our fit to measured intermetallics also finds, with a wide scatter. That changes its energy above the hull only where elemental Sn is a competing phase."], "caution": "Some of these results are doubtful; see the notes after them.", "structure": {"cell": {"a": 3.272, "c": 16.459}, "sites": [["Mg", "2g", 0, 0, 0.1023], ["Mg", "2g", 0, 0, 0.3688], ["Zn", "1c", 0.5, 0.5, 0], ["Sn", "1d", 0.5, 0.5, 0.5], ["Sn", "2h", 0.5, 0.5, 0.2361]], "relaxed_in": "r²SCAN", "starting_structure": "a calculated one from the Alexandria database"}, "values": {"sites": {"Mg1": {"Vzz_1e21_V_per_m2": 0.21, "asymmetry": 0.0, "isotope": "25Mg", "quadrupole_coupling_size_MHz": 1.02, "highest_NQR_line_MHz": 0.305}, "Mg2": {"Vzz_1e21_V_per_m2": 0.02}, "Zn": {"Vzz_1e21_V_per_m2": 0.6, "asymmetry": 0.0, "Vzz_axis": "along c", "isotope": "67Zn", "quadrupole_coupling_size_MHz": 1.78, "highest_NQR_line_MHz": 0.535}, "Sn1": {"Vzz_1e21_V_per_m2": -11.7, "asymmetry": 0.0}, "Sn2": {"Vzz_1e21_V_per_m2": -8.79, "asymmetry": 0.0}}}, "ground_state": {"method": "r²SCAN", "program": "dft", "energy_above_hull_meV_per_atom": 138, "magnetic_order": "none"}, "notes_on_the_results": {"notes": ["At Zn, a coarser mesh of k-points changes the gradient by 17%.", "At Mg1, Mg2, Sn1 and Sn2, a coarser mesh of k-points may change the gradient by up to a quarter, or by 0.04 × 10²¹ V/m² where it is small.", "At Mg2 the asymmetry comes out as 0.00, and 25Mg's coupling and highest NQR line as 0.104 and 0.031 MHz. Only Vzz is given as a value, and it shows only that the gradient is near zero, since in a metal so small a one may be mostly the k-mesh's noise.", "The remaining notes are on the crystal's structure and ground state.", "The crystal's relaxation moved far from the starting structure."]}, "run_times": {"this_property": ["r²SCAN single point with electric field gradients (8 atoms, 2,352 k-points): 17 s on 16 vCPUs (Intel Xeon).", "r²SCAN single point with electric field gradients (8 atoms, 1,176 k-points): 34 s on 4 vCPUs (Intel Xeon).", "Together these used 6.8 vCPU-minutes."]}}